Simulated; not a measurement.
{"formula": "SbI3", "space_group": "R-3", "property": "relaxed structure and ground state", "method": {"name": "PBE0", "program": "dft", "in_general": "The crystal is relaxed with density functional theory in a plane-wave PAW code, using PBE0, a hybrid functional with a quarter of exact exchange, with spin. DFT starts from a learned potential's guess (PET-MAD or PET-OMat) where that lies near the starting structure, and from the starting structure too where the guess goes far. A few collinear magnetic orders are tried wherever a moment survives, and the relaxation keeps the starting symmetry unless such an order lowers it. All this is at 0 K, for perfectly ordered crystals, without zero-point energy, spin–orbit coupling, a Hubbard U or long-range dispersion forces. Here r²SCAN relaxes each crystal first and searches its magnetic orders. PBE0 then relaxes it again on a coarser k-mesh, and its energy is corrected to the usual mesh by the change that r²SCAN shows between the two. In HSE06, where we tested it, that leaves an error of about 2 meV per atom in an insulator, and up to 20 in a metal. Where both functionals give a crystal no moments and a gap of over 0.15 eV, and r²SCAN shows that the coarser mesh displaces its structure, that is corrected in the same way.", "caveats": ["Spin–orbit coupling, which is left out, may narrow this gap. In our tests on 207 iodides, pooled over methods from PBE and r²SCAN to hybrids and G₀W₀, it took 0.2 eV off the gap in the median, and up to 0.5."]}, "structure": {"cell": {"a": 7.833, "c": 22.743}, "sites": [["Sb", "6c", 0, 0, 0.1809], ["I", "18f", 0.0296, 0.3605, 0.9124]], "relaxed_in": "PBE0", "starting_structure": "a measured one from the Crystallography Open Database", "before_relaxation": {"space_group": "R-3", "cell": {"a": 7.48, "c": 20.9}, "sites": [["Sb", "6c", 0, 0, 0.182], ["I", "18f", 0.002, 0.3415, 0.9195]]}}, "values": {"volume_Å3_per_atom": 50.36, "density_g_per_cm3": 4.14, "formation_energy_eV_per_atom": -0.386, "band_gap_eV": 3.74, "least_direct_gap_eV": 3.74, "magnetic_order": "none"}, "measured": ["Measured at an unlisted temperature: a = 7.480 Å and c = 20.900 Å (Zeitschrift für Kristallographie 123, 67, 1966; COD 8104286). The relaxed volume is 19.3% larger. In the measured cell, the relaxed fractional coordinates put every atom within 0.24 Å of its measured place."], "notes_on_the_results": {"notes": ["Relaxed SbI₃: space group R-3, 8 atoms in the primitive cell, 50.36 Å³ per atom, 4.14 g/cm³", "Neighbours: Sb has 6 I (3 at 2.81 and 3 at 3.45 Å) [SbI₃ trigonal pyramid]. I has 2 Sb at 2.81 and 3.45 Å (93° apart).", "The strongest bonds, judged by their lengths, form separate SbI₃ groups, and the shortest contact between those is Sb–I at 3.45 Å.", "DFT ends in this structure both from the starting structure and from a learned potential's guess.", "Formation energy: −0.386 eV per atom, from rhombohedral Sb (space group R-3m) and solid I₂ (space group Cmce).", "Magnetism: no moments.", "r²SCAN had relaxed the crystal to 44.35 Å³ per atom.", "Band gap (PBE0): 3.74 eV, direct, at the zone-boundary point k = (0, 0, 1.5). The valence bands are as high at a point near k = (0.07, 0.07, 1.5), to within 0.01 eV. Spin–orbit coupling, which is left out, may narrow this gap. In our tests on 207 iodides, pooled over methods from PBE and r²SCAN to hybrids and G₀W₀, it took 0.2 eV off the gap in the median, and up to 0.5. On this structure r²SCAN's gap is 2.65 eV, from a point near k = (0.07, 0.07, 1.5) to Γ, and its least direct gap is 2.69 eV. Here k is in the reciprocal axes of the conventional cell."]}, "run_times": {"this_calculation": ["r²SCAN single point, 4 runs (8 atoms): from 4 s (16 k-points) to 22 s (3×3×3 k-mesh, spin-polarised) on 4 vCPUs, summing to 66 s.", "r²SCAN relaxation, 3 runs (8 atoms): from 22 s (25 k-points, 4 steps) to 78 s (3×3×3 k-mesh, 13 steps) on 4 vCPUs, summing to 2.4 min.", "r²SCAN relaxation (8 atoms, 100 k-points, 4 steps): 21 s on 16 vCPUs (AMD EPYC).", "PBE0 relaxation (8 atoms, 16 k-points, 11 steps): 6.4 min on 16 vCPUs (AMD EPYC).", "r²SCAN single point with band energies, 2 runs (8 atoms, 25 k-points): 14 s (bands at 39 k-points) and 34 s (bands at 52 k-points) on 4 vCPUs.", "PBE0 single point with band energies (8 atoms, 25 k-points, bands at 3 k-points): 65 s on 16 vCPUs (AMD EPYC).", "Together these used 2.4 vCPU-hours."]}}